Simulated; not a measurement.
{"formula": "PbS", "space_group": "Fm-3m", "property": "a dopant's or impurity's charge states, levels and formation energy", "of": {"defect": "Al on Pb's site"}, "series": ["Guests on Pb's site in PbS (Fm-3m)", "Al on Pb's site in different crystals"], "results": {"r²SCAN+rVV10": {"method": {"name": "r²SCAN+rVV10 supercell at one k-point, searched from several starting structures in PBEsol, corrected for its size, and set against HSE06's band edges, with the energies of the states that are stable or nearly so from a larger supercell of 128 atoms at four k-points", "program": "VASP 6.6.1 for the supercells and the alignment of the band edges, and our DFT code for the host's permittivities, gap in HSE06 and competing phases, with our own scripts for the search, the relaxations and the size correction", "known_error": "As it's run here, 23 levels of single acceptors were 0.20 eV from measured ones on average, or 48% of their mean depth, and mostly too deep. It gave no value for 1 more, which may be the harder ones. For impurities of all sorts it missed our pass mark in Ge, since it lacked over a fifth of the levels and it often mistook the change from one guest to another: 29 levels were 24% of the gap off on average, and mostly too high. The tests of the method as it's run here weren't blind: the calculation, and our rules for which values count, were refined after results on those cases had been seen, though nothing was fitted to them. With earlier builds and no larger supercell, a blind test missed our pass mark on 15 acceptors, whose depths were 0.20 eV from measured ones on average (75% of the mean depth), and mostly too large. Formation energies were checked only for 8 interstitial 3d metals in Si, and were 0.43 eV (16%) from measured ones on average, and mostly too low.", "formation_energies": "They are VASP's, all lowered by 0.02 eV, which is our DFT code's difference from it on single points at a charge of +1, each with its own elements. That is because VASP's PAW files here are lighter."}, "values": {"host_band_gap_in_HSE06_eV": 0.8, "stable_charges": [1, 0], "transition_levels": [{"charges": "+1/0", "rests_on": "a hydrogen-like model with r²SCAN's band mass", "above_valence_band_eV": 0.8, "below_conduction_band_eV": 0.0, "kind": "shallow donor"}], "formation_energy_with_fermi_level_at_valence_band_top_eV": {"+1": 0.28, "0": 1.08}, "formation_energy_with_fermi_level_in_mid_gap_eV": 0.68, "growth_for_these_energies": {"favours_the_defect": "most", "chemical_potentials_from_elements_at_0_K_eV": {"Al": -1.29, "Pb": 0.0}, "in_equilibrium_with": ["elemental Pb", "solid PbAl₂S₄ (structure by analogy)"]}}, "bader_charges": {"method": "Bader's partition of r²SCAN+rVV10's density in our DFT code, on VASP's structures and spins, in units of e. They are usually much smaller than formal charges.", "by_the_cell's_charge": {"+1": {"guest": 2.35, "atom_that_it_replaces": 1.06, "nearest_neighbours": [{"element": "S", "count": 4, "mean_charge": -1.27, "in_the_perfect_crystal": -1.06}]}}}, "second_code": {"method": "Our DFT code repeated the stable states in r²SCAN+rVV10 as single points on VASP's structures and spins, with its own PAW files and its own energies of the elements. It then searched each for a lower electronic state, with the spin free and the atoms held. The structures, the band edges, any change in a larger supercell and any hydrogen-like estimate are taken from the first calculation, so those aren't checked.", "formation_energy_from_the_elements_in_mid_gap": {"VASP_eV": -0.6, "dft_eV": -0.61, "difference_as_percent": -2.5}, "search_by_charge": {"+1": "It found no state more than 0.05 eV lower."}}}, "HSE06": {"method": {"name": "HSE06 supercell at one k-point, with the atoms relaxed from where r²SCAN+rVV10 left them after a search in PBEsol, and corrected for its size, with r²SCAN+rVV10's changes of energy in a larger supercell of 128 atoms at four k-points", "program": "Our DFT code, after the semilocal runs in VASP 6.6.1, with our own scripts for the search, the relaxations and the size correction", "known_error": "As it's run here, 22 levels of single acceptors were 0.12 eV from measured ones on average, or 29% of their mean depth. It gave no value for 2 more, which may be the harder ones. For impurities of all sorts it missed our pass mark in Ge, since it lacked over a fifth of the levels and it often mistook the change from one guest to another: 30 levels were 24% of the gap off on average, and mostly too high. The tests of the method as it's run here weren't blind: the calculation, and our rules for which values count, were refined after results on those cases had been seen, though nothing was fitted to them."}, "values": {"host_band_gap_eV": 0.8, "stable_charges": [1, 0], "transition_levels": [{"charges": "+1/0", "rests_on": "a hydrogen-like model with r²SCAN's band mass", "above_valence_band_eV": 0.8, "below_conduction_band_eV": 0.0, "kind": "shallow donor"}]}}, "DD-RSH-CAM": {"method": {"name": "DD-RSH-CAM supercell at one k-point, with the atoms relaxed from where r²SCAN+rVV10 left them after a search in PBEsol, and corrected for its size, with r²SCAN+rVV10's changes of energy in a larger supercell of 128 atoms at four k-points", "program": "Our DFT code, after the semilocal runs in VASP 6.6.1, with our own scripts for the search, the relaxations and the size correction", "known_error": "As it's run here, 20 levels of single acceptors were 0.53 eV from measured ones on average, or 122% of their mean depth, and mostly too deep. We count that as a miss. It gave no value for 4 more, which may be the harder ones. For impurities of all sorts it missed our pass mark in Ge, since it lacked over a fifth of the levels and it often mistook the change from one guest to another: 30 levels were 23% of the gap off on average, and mostly too high. The tests of the method as it's run here weren't blind: the calculation, and our rules for which values count, were refined after results on those cases had been seen, though nothing was fitted to them."}, "values": {"host_band_gap_eV": 0.59, "stable_charges": [1, 0], "transition_levels": [{"charges": "+1/0", "rests_on": "a hydrogen-like model with r²SCAN's band mass", "above_valence_band_eV": 0.59, "below_conduction_band_eV": 0.0, "kind": "shallow donor"}]}}}, "agreement": "The functionals r²SCAN+rVV10, HSE06 and DD-RSH-CAM agree that this defect can turn positive (a donor level), and that it is stable at a charge of +1 and 0. A level counts here however deep it is, and needn't dope the crystal. The one level that can be compared is (+1/0): r²SCAN+rVV10, HSE06 and DD-RSH-CAM make it shallow by the same hydrogen-like model, and differ by under 1% of the gap. These results aren't independent: the hybrids start from r²SCAN+rVV10's structures and spins, or from each other's, and try no other charge, and r²SCAN+rVV10 takes HSE06's band edges.", "formation_energy_from_the_elements_in_mid_gap": {"about": "The guest comes from its element at 0 K, and any atom that it replaces returns to its own, so no compound limits their chemical potentials. The Fermi level is in the middle of HSE06's gap, and each method has its own lowest charge there. The elements have r²SCAN's structures and magnetic orders in each method, but for weak moments and moves worth under 0.05 eV, and any change that r²SCAN found in a larger supercell is added in each. Unless it's noted otherwise, the r²SCAN and rev-vdW-DF2 values are VASP's, shifted by our DFT code's difference from it on single points in r²SCAN. The HSE06 value comes from the same code and supercells as its levels, with no dispersion forces. The rev-vdW-DF2 value comes from single points in VASP on r²SCAN's structures and spins, at each charge within 0.5 eV of the lowest in r²SCAN. HSE06's and rev-vdW-DF2's formation energies haven't been checked against measurements.", "r²SCAN+rVV10": {"program": "VASP, shifted towards our DFT code", "charge": 1, "energy_eV": -0.61}, "HSE06": {"program": "our DFT code", "charge": 1, "energy_eV": -0.93, "by_charge_with_fermi_level_at_valence_band_top_eV": {"+1": -1.33}}, "rev-vdW-DF2": {"program": "VASP, shifted towards our DFT code", "charge": 1, "energy_eV": -0.53}, "agreement": {"on_the_sign": "they agree", "spread_eV": 0.4, "spread_as_percent_of_the_mean_size": 58}}, "explaining_quantities": {"about": "These are for the first supercell, and the charges that came out stable, except those whose energy is only an estimate. Each functional relaxes from the last one's structure, and stops once it's predicted to gain under 8 meV more (16 in r²SCAN, after its first step), so distances may be a few hundredths of an Å off its own minimum, or still the last one's. One k-point can split bonds that should be equal, by as much as 6% for a soft centre in a narrow gap, and so a splitting of that size doesn't show a real distortion. A guest's move off its site may be false too. Orbitals are Kohn–Sham ones at the supercell's one k-point, which misses the band edges, and count from that functional's own valence-band top with no correction for the cell's charge, so they aren't transition levels. The nearest atoms needn't all be bonded.", "host_band_edges_on_r²SCAN+rVV10's_structure_with_the_mean_potentials_aligned": {"r²SCAN+rVV10": {"valence_band_top_eV": 0.0, "conduction_band_bottom_eV": 0.6}, "HSE06": {"valence_band_top_eV": -0.15, "conduction_band_bottom_eV": 0.66}}, "host_static_permittivity_in_r²SCAN_principal_values": [217.1, 217.1, 217.1], "r²SCAN+rVV10": {"moments_and_shares": "within VASP's atomic spheres", "nearest_atoms_of_the_replaced_atom_Å": {"S": [2.97, 2.97, 2.97, 2.97, 2.97, 2.97]}, "by_charge": {"+1": {"nearest_atoms_Å": {"S": [2.27, 2.28, 2.3, 2.3, 3.66, 3.66]}, "guest_off_its_site_Å": 0.64, "largest_move_of_a_host_atom_Å": 0.85, "the_cell's_moment_μB": 0, "highest_filled_orbital": {"eV": -0.47, "percent_on_the_guest": 0}, "lowest_empty_orbital": {"eV": 0.87, "percent_on_the_guest": 3}}}}, "HSE06": {"moments_and_shares": "Hirshfeld's and Voronoi's, in our DFT code", "nearest_atoms_of_the_replaced_atom_Å": {"S": [2.97, 2.97, 2.97, 2.97, 2.97, 2.97]}, "by_charge": {"+1": {"nearest_atoms_Å": {"S": [2.28, 2.28, 2.3, 2.3, 3.7, 3.7]}, "guest_off_its_site_Å": 0.66, "largest_move_of_a_host_atom_Å": 0.85, "the_cell's_moment_μB": 0, "highest_filled_orbital": {"eV": -0.53, "percent_on_the_guest": 0}, "lowest_empty_orbital": {"eV": 1.16, "percent_on_the_guest": 2}}}}, "DD-RSH-CAM": {"moments_and_shares": "Hirshfeld's and Voronoi's, in our DFT code", "nearest_atoms_of_the_replaced_atom_Å": {"S": [2.97, 2.97, 2.97, 2.97, 2.97, 2.97]}, "by_charge": {"+1": {"nearest_atoms_Å": {"S": [2.28, 2.28, 2.3, 2.3, 3.69, 3.69]}, "guest_off_its_site_Å": 0.66, "largest_move_of_a_host_atom_Å": 0.85, "the_cell's_moment_μB": 0, "highest_filled_orbital": {"eV": -0.57, "percent_on_the_guest": 1}, "lowest_empty_orbital": {"eV": 0.96, "percent_on_the_guest": 2}}}}}, "structure": {"host": {"relaxed_in": "r²SCAN+rVV10", "relaxed_by": "our DFT code", "cell": {"a": 5.942}, "sites": [["Pb", "4a", 0, 0, 0], ["S", "4b", 0.5, 0.5, 0.5]], "starting_structure": "a measured one from the Crystallography Open Database"}, "defect_in_r²SCAN+rVV10": {"supercell_vectors_Å": [[8.913, 0.0, -8.913], [0.0, 8.913, -8.913], [8.913, 8.913, 0.0]], "the_16_nearest_atoms_from_the_guest_by_charge_Å": {"+1": [["S", -0.55, -2.13, -0.56], ["S", -0.55, 2.14, -0.56], ["S", 2.26, 0.0, -0.41], ["S", -0.41, 0.0, 2.26], ["S", -3.62, 0.0, -0.48], ["S", -0.48, 0.0, -3.63], ["Pb", 2.65, 0.01, 2.64], ["Pb", -0.41, -2.96, 2.52], ["Pb", 2.54, -2.97, -0.43], ["Pb", -0.41, 2.99, 2.52], ["Pb", 2.53, 2.99, -0.42], ["Pb", -3.42, 0.01, 2.51], ["Pb", 2.53, 0.01, -3.43], ["Pb", -3.38, -2.85, -0.43], ["Pb", -0.42, -2.86, -3.4], ["Pb", -3.39, 2.88, -0.43]]}}}, "notes": {"on all the methods": ["Charges from +1 to −1 were calculated, in a supercell of 54 atoms whose images lie 12.6 Å apart. There, at one mean-value k-point, away from Γ, VASP relaxed 20 defect structures with PBEsol, and then, with r²SCAN+rVV10, the best at each charge that the defect held. A relaxation stops, often at its first step in the second functional, once it is predicted to gain under 4 meV more in the first or 8 meV in the second (16 after its first step), and that gain is counted. One that runs out of steps may have up to 50 meV left. The size correction (after Kumagai and Oba) uses a static permittivity of over 200. Of the structures in PBEsol, 12 began from random distortions, at a charge of +1. Where PBEsol left other forms near the best there, the lowest few were relaxed in r²SCAN+rVV10 too. That stage found no clearly lower state that is counted.", "Only the nearest neighbours are listed, so longer bonds may be left out.", "Every value leaves out spin–orbit coupling, which in r²SCAN+rVV10 narrows the host's gap by 0.48 eV (82%).", "The host was relaxed with its symmetry kept. On a coarser k-mesh that both codes took, VASP's gap with the supercell's PAW files differs from our DFT code's in HSE06 by +0.011 eV (+1.4%), and in DD-RSH-CAM by +0.051 eV (+8.7%). The conduction-band bottom is set by our DFT code's gap, so depths below it from VASP's cells would change by as much against VASP's own.", "DD-RSH-CAM's share of exact exchange comes from the electronic permittivity in r²SCAN, and wasn't made self-consistent. Fitted to the screening in the random-phase approximation on r²SCAN's bands, its inverse range is 1.22 Å⁻¹.", "Spin–orbit coupling closes the host's gap in r²SCAN, or nearly does, and may invert its bands, so that gap's change may understate how far the edges move.", "The search can still miss a lower structure. In 91 settled defects of a random sample, twelve further random starting structures at each charge that they held lowered the least energy at some Fermi level by over 0.1 eV in 11, in r²SCAN's first supercell. The median of those falls was 0.4 eV (17% of the gap), and the largest 1.9 eV. Counting unstable charges too, 27 of 424 states fell by over 0.1 eV. This record's values include no such further random structures.", "To scale any error here, 0.1 eV is 12% of this crystal's gap in HSE06. The tests and other runs of ours that the methods' notes cite mostly used earlier builds of the programs."], "on r²SCAN+rVV10": ["Aligned by the mean electrostatic potential, HSE06's valence-band top lies 0.15 eV below r²SCAN+rVV10's, and its conduction-band bottom 0.06 eV above r²SCAN+rVV10's, whose gap is 0.60 eV with the supercell's settings. Unless it is said below, a deep level stays put while those edges move, so its depth changes by that edge's shift.", "With r²SCAN+rVV10, VASP also relaxed the states that are stable or nearly so in a larger supercell, of 128 atoms whose images lie 16.8 Å apart, and corrected them likewise. That changed their energies by +0.23 eV at +1. In that cell they and the perfect crystal were last relaxed with four k-points in place of one, which by itself changed their energies by up to 0.06 eV. The results include those changes, while the structures are the first cell's. Any other charge takes the change of the nearest one that was repeated. Counting from the valence-band top, the first cell alone gave (+1/0) shallow, under 0.01 eV from the conduction-band bottom by a hydrogen-like model. A still larger cell might move the formation energy by up to as much again, either way.", "The level (+1/0) is shallow: no deeper state of its electron was found by a search that began in PBEsol, and a hydrogen-like model with a calculated band mass of 0.19 free-electron masses binds it by under 0.01 eV.", "At a charge of +1, it has 4 S at 2.29 Å, where Pb had 6 S at 2.97 Å (of which 2 S are now 3.66 Å away), and lies 0.6 Å off the site, and 2 S atoms have moved 0.8 Å towards the defect's site.", "The chemical potentials rest on energies at 0 K in r²SCAN+rVV10, by our DFT code, of the elements, the host and any competing phases, each relaxed within its symmetry and searched for lower magnetic states in small cells. Those phases were picked from lists of known and predicted crystals by earlier calculations and learned potentials' estimates, so one may have been missed. Unmeasured cells that seem to be only the host with a little of the guest weren't counted."], "on HSE06": ["Our DFT code then relaxed the perfect cell and two of the defect's structures in HSE06, on the same lattice but without dispersion forces. The perfect cell's atoms hardly moved. The valence-band top is the perfect cell's highest level, moved by HSE06's step from its k-point to the true top, and the gap of 0.8 eV is HSE06's by our DFT code.", "At each structure's end our DFT code searched for a lower electronic state, with the net spin free. The atoms were held in that search, so it can miss a state that is lower only once they have moved. For the states that count it found none more than 0.03 eV lower.", "With r²SCAN+rVV10, VASP also relaxed the states that are stable or nearly so in a larger supercell, of 128 atoms whose images lie 16.8 Å apart, and corrected them likewise. That changed their energies by +0.23 eV at +1. In that cell they and the perfect crystal were last relaxed with four k-points in place of one, which by itself changed their energies by up to 0.06 eV. HSE06 wasn't run in that cell, and its energies at those charges are given the same changes. Any other charge takes the change of the nearest one that was repeated.", "As the Fermi level rises through the gap, the defect's charge goes from +1 to 0. (+1/0) is shallow: no deeper state of its electron was found, and a hydrogen-like model with a calculated band mass of 0.19 free-electron masses binds it by under 0.01 eV. No negative state was found to be stable in the gap.", "Counting from the valence-band top, the study from r²SCAN+rVV10's energies, in the same gap, has (+1/0) shallow, under 0.01 eV from the conduction-band bottom by a hydrogen-like model.", "At a charge of +1, it has 4 S at 2.29 Å, where Pb had 6 S at 2.97 Å (of which 2 S are now 3.70 Å away), and lies 0.7 Å off the site, and 2 S atoms have moved 0.8 Å towards the defect's site.", "In HSE06 some of the charge is in a band at a charge of 0, so that state is left out.", "The defect's own relaxation in HSE06 gained 0.03 eV at +1.", "These further numbers aren't settled. A state at a charge of 0 isn't counted, since some of the charge is in a band. If it is counted, then by HSE06's own states, at +1 and 0, (+1/0) lies 0.20 eV inside the conduction band. The energy of so spread an electron depends on the cell. At its one k-point, the perfect crystal's lowest empty level lies 0.35 eV above the conduction-band bottom, and the electron gains up to 0.09 eV by exchange with itself.", "A shallow level's depth isn't the hybrid's own, since the model takes the mass and permittivity that the study in r²SCAN used."], "on DD-RSH-CAM": ["Our DFT code then relaxed the perfect cell and two of the defect's structures in DD-RSH-CAM, on the same lattice but without dispersion forces. The perfect cell's atoms hardly moved. The valence-band top is the perfect cell's highest level, moved by DD-RSH-CAM's step from its k-point to the true top, and the gap of 0.6 eV is DD-RSH-CAM's by our DFT code. DD-RSH-CAM's share of exact exchange falls from 100% at short range to 7% at long range, which is the inverse of the crystal's electronic permittivity, and is half way between at 0.4 Å.", "At each structure's end our DFT code searched for a lower electronic state, with the net spin free. The atoms were held in that search, so it can miss a state that is lower only once they have moved. For the states that count it found none more than 0.03 eV lower.", "With r²SCAN+rVV10, VASP also relaxed the states that are stable or nearly so in a larger supercell, of 128 atoms whose images lie 16.8 Å apart, and corrected them likewise. That changed their energies by +0.23 eV at +1. In that cell they and the perfect crystal were last relaxed with four k-points in place of one, which by itself changed their energies by up to 0.06 eV. DD-RSH-CAM wasn't run in that cell, and its energies at those charges are given the same changes. Any other charge takes the change of the nearest one that was repeated.", "As the Fermi level rises through the gap, the defect's charge goes from +1 to 0. (+1/0) is shallow: no deeper state of its electron was found, and a hydrogen-like model with a calculated band mass of 0.19 free-electron masses binds it by under 0.01 eV. No negative state was found to be stable in the gap.", "Counting from the valence-band top, the study from r²SCAN+rVV10's energies, in HSE06's gap of 0.8 eV, has (+1/0) shallow, under 0.01 eV from the conduction-band bottom by a hydrogen-like model.", "At a charge of +1, it has 4 S at 2.29 Å, where Pb had 6 S at 2.97 Å (of which 2 S are now 3.69 Å away), and lies 0.7 Å off the site, and 2 S atoms have moved 0.8 to 0.9 Å towards the defect's site.", "In DD-RSH-CAM some of the charge is in a band at a charge of 0, so that state is left out.", "The defect's own relaxation in DD-RSH-CAM gained 0.02 eV at +1.", "These further numbers aren't settled. A state at a charge of 0 isn't counted, since some of the charge is in a band. If it is counted, then by DD-RSH-CAM's own states, at +1 and 0, (+1/0) lies 0.20 eV inside the conduction band. The energy of so spread an electron depends on the cell. At its one k-point, the perfect crystal's lowest empty level lies 0.37 eV above the conduction-band bottom, and the electron gains up to 0.12 eV by exchange with itself.", "A shallow level's depth isn't the hybrid's own, since the model takes the mass and permittivity that the study in r²SCAN used."]}, "run_times": ["HSE06 single point, with a search for lower states, in our DFT code (54 atoms): 236 s on 8 vCPUs (AMD EPYC).", "HSE06 relaxation, with a search for lower states, in our DFT code, 3 runs (54 atoms): 85 to 372 s each on 8 vCPUs (AMD EPYC).", "HSE06 band edges of the host in our DFT code (2 atoms): 5 s on 16 vCPUs (AMD EPYC).", "DD-RSH-CAM single point, with a search for lower states, in our DFT code (54 atoms): 211 s on 8 vCPUs (AMD EPYC).", "DD-RSH-CAM relaxation, with a search for lower states, in our DFT code, 3 runs (54 atoms): 161 to 838 s each on 8 vCPUs (AMD EPYC, Intel Xeon).", "DD-RSH-CAM band edges of the host in our DFT code (2 atoms): 6 s on 16 vCPUs (AMD EPYC).", "HSE06 single point of a reference in our DFT code, 2 runs (1 atoms): 11 to 15 s each on 8 vCPUs (AMD EPYC).", "r²SCAN+rVV10 single point, with a search for lower states, in our DFT code, 2 runs (54 atoms): 29 to 61 s each on 8 vCPUs (AMD EPYC).", "r²SCAN+rVV10 single point of a reference in our DFT code, 2 runs (1 atoms): 2 to 3 s each on 8 vCPUs (AMD EPYC)."]}